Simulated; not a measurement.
{"formula": "ScPdPtGa", "space_group": "F-43m", "property": "surface energy and work function", "of": {"face": "(1 0 0)", "termination": "half a plane of PdPt, with ScGa at 1.59 Å beneath it as cut"}, "method": {"name": "r²SCAN on a slab", "program": "dft", "known_error": "In our r²SCAN tests, work functions were 0.2 eV too low on average and up to 0.7 (37 faces of 16 crystals), and five elements' mean surface energies within 21% of measurement; compounds' are untested."}, "notes": ["The surface stress is rough: in our test on one face of a metal, it went from 0.8 to 1.9 N/m with the mesh and the thickness.", "The cut leaves half of one plane on each side, and a face that ends in a whole plane can have very different values.", "The cut breaks 19.9 Pd–Pt (3.17 Å), 9.9 Pd–Ga (2.75 Å), 9.9 Pt–Ga (2.75 Å), 9.9 Sc–Ga (3.17 Å), 9.9 Sc–Pd (2.75 Å) and 9.9 Sc–Pt (2.75 Å) bonds per nm², for the two new faces together.", "The slab is bare and stoichiometric. A learned potential (PET-OMat) chose its cut and starting positions, from which r²SCAN relaxed it. A reconstruction may have been missed, and no other thickness was tried.", "The values leave out spin–orbit coupling."], "values": {"surface_energy_J_per_m2": 1.67, "work_function_eV": 4.43, "tensile_surface_stress_averaged_over_directions_N_per_m": 1.8, "outer_atoms_move_out_from_slab_middle_A": {"Pd": -0.19, "Pt": -0.24}}, "structure": {"cell": {"a": 6.345}, "sites": [["Sc", "4a", 0, 0, 0], ["Pd", "4c", 0.25, 0.25, 0.25], ["Pt", "4d", 0.75, 0.75, 0.75], ["Ga", "4b", 0.5, 0.5, 0.5]], "relaxed_in": "r²SCAN", "starting_structure": "a calculated one from the Alexandria database", "slab": {"atoms": 40, "thickness_A": 15.9, "surface_cell": {"a": 6.34, "b": 6.34, "gamma": 90.0}}}, "ground_state": {"method": "r²SCAN", "program": "dft", "energy_above_hull_meV_per_atom": 36, "magnetic_order": "none"}, "notes_on_the_results": {"notes": ["Another cut of this face gives 1.67 J/m², as the mean of its two sides.", "Another cut of this face gives 1.61 J/m², as the mean of its two sides."]}, "run_times": {"this_property": ["The learned potential PET-OMat, first guess at the structure, which DFT may not use (4 atoms): 13 s on 4 vCPUs (AMD EPYC).", "The learned potential PET-OMat, screening and relaxations of candidate slabs, 3 runs (at most 112 atoms): from 31 s (1 face) to 3.4 min (8 faces) on 16 vCPUs (AMD EPYC), summing to 4.5 min.", "r²SCAN relaxation in a fixed cell, 6 runs (cell with vacuum): from 22 s (16 atoms, 81 k-points, 4 steps) to 2.6 min (40 atoms, 45 k-points, 5 steps) on 16 vCPUs (Intel Xeon), summing to 9.7 min.", "r²SCAN single point, 8 runs: from 17 s (16 atoms, 169 k-points, cell with vacuum) to 2.9 min (32 atoms, 91 k-points, cell with vacuum) on 16 vCPUs (Intel Xeon), summing to 13 min.", "r²SCAN single point, 4 runs: from 2.0 min (4 atoms, 3,042 k-points) to 2.9 min (4 atoms, 3,393 k-points) on 4 vCPUs (Intel Xeon), summing to 9.5 min.", "Together these used 8.0 vCPU-hours.", "These runs were for 6 cuts of its faces together."]}}